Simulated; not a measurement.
{"property": "energy of a planar fault", "host": "InN", "host_structure": "wurtzite", "fault": "inversion domain boundary of the type IDB* on (1 0 -1 0)", "condition": "−2% of biaxial strain", "series": ["The inversion domain boundary of the type IDB* on (1 0 -1 0) in wurtzite InN, by biaxial strain"], "definition": "The energy is the excess over the perfect crystal, for each unit of the fault's area. The two elements change places across the boundary, and one side is shifted by c/2, so that as built no like atoms bond. The strain lies in the fault's plane, and the crystal is free along the normal.", "method": "r²SCAN, with plane waves and PAW, in a periodic cell of 80 atoms with no vacuum, and two boundaries in its 63 Å. Its structure was searched for in the unstrained neutral crystal. The learned potential PET-MAD relaxed 4 shaken starts, and 4 in cells doubled in the plane. r²SCAN relaxed the ideal structure, the potential's lowest and a shake of the best, with the atoms and the cell's third vector free. No atom was added or removed. The best was then shaken and relaxed again with the biaxial strain, so a quite different form that this favours would be missed. The plane waves faded out smoothly about a cutoff of 510 eV, with Gaussian smearing of 0.01 eV, and energies are taken to zero width. It was relaxed on 8×5×1 k-points, and its energy is on 13×8×1. The DFT code's search for lower electronic states ran on each final structure, and included magnetic ones. HSE06, PBEsol and LDA repeated it as single points on r²SCAN's structures, at 480, 480 and 480 eV. The structures were scaled by 0.998 for PBEsol and 0.988 for LDA, which brings the pure host to that functional's own volume. HSE06 took the coarser mesh, and its energies add r²SCAN's change from that to the finer one. TASK gave band edges alone. There is no spin–orbit coupling, and no vibration or temperature. Neighbours are listed out to 2.64 Å, or to 1.22 times the nearest one's distance if that is more.", "known_errors": "Boundaries of this sort haven't been checked against measurements. Cells half as long again moved 14 faults' energies by 1.2 mJ/m² (0.5%) on average, and at most by 9 (2.5%). A search with about three times the starts changed none of 19 boundaries drawn at random. The effect of strain or of carriers hasn't been checked against measurements.", "fault_energy_mJ_per_m2": {"r2SCAN": 253, "HSE06": 244, "PBEsol": 250, "LDA": 272}, "agreement": "The methods agree on the sign. They span 28, or 11% of their mean size.", "band_edges": {"about": "These are one-electron levels of the repeated cell, with no exciton. Each shift is from the perfect crystal's edge, aligned by the atoms' potentials midway between faults, and a narrowing over the gap means that the bands overlap. r²SCAN looked for the edges at the crystal's valleys and along lines of the plane's zone, and the other functionals took its best k-points, which are in the cell's first two reciprocal vectors. A share is a level's within 4 Å of a fault's middle, where 20% of the atoms lie. A level that the fault binds weakly or repels depends on the faults' spacing. A shift away from the gap comes from the repetition, and a lone fault has none. Against 12 measured falls of an exciton's energy at stacking faults, HSE06's narrowing had a median error of 23% (0.03 eV). It was within 15% for six of seven faults in 4H-SiC and 78% too large for the (4,1) fault, and 31 to 52% too small in GaN, ZnO and GaAs. Other boundaries' levels weren't checked. Cells half as long again moved five narrowings by 0.02 eV (14%) on average, and more than doubled 3C-SiC's, which is polar.", "HSE06": {"perfect_gap_eV": 0.716, "narrowing_eV": -0.005, "last_filled_level": {"shift_eV": 0.005, "share_near_a_fault": 0.23, "k_in_the_plane": [0.0, 0.0]}, "first_empty_level": {"shift_eV": 0.011, "share_near_a_fault": 0.19, "k_in_the_plane": [0.0, 0.0]}}, "r2SCAN": {"perfect_gap_eV": 0.098, "narrowing_eV": -0.001, "last_filled_level": {"shift_eV": 0.006, "share_near_a_fault": 0.23, "k_in_the_plane": [0.0, 0.0]}, "first_empty_level": {"shift_eV": 0.007, "share_near_a_fault": 0.18, "k_in_the_plane": [0.0, 0.0]}}, "TASK": {"perfect_gap_eV": 0.622, "narrowing_eV": -0.006, "last_filled_level": {"shift_eV": 0.007, "share_near_a_fault": 0.24, "k_in_the_plane": [0.0, 0.0]}, "first_empty_level": {"shift_eV": 0.013, "share_near_a_fault": 0.19, "k_in_the_plane": [0.0, 0.0]}}, "agreement_on_the_narrowing": "Every method is within 0.01 of zero."}, "at_the_fault_r2SCAN": {"energy_for_each_cell_of_the_plane_meV": 308.1, "area_of_that_cell_ang2": 19.5, "on_the_coarser_mesh_mJ_per_m2": 253, "expansion_along_the_normal_ang": 0.067, "nearest_inequivalent_atoms": [{"element": "N", "height_ang": -5.27, "neighbours_ang": "2 In at 2.145, 2 In at 2.153", "bader_charge_e": -1.56}, {"element": "In", "height_ang": -5.26, "neighbours_ang": "2 N at 2.145, 2 N at 2.153", "bader_charge_e": 1.56}, {"element": "In", "height_ang": -4.2, "neighbours_ang": "2 N at 2.145, 2 N at 2.153", "bader_charge_e": 1.56}, {"element": "N", "height_ang": -4.18, "neighbours_ang": "2 In at 2.145, 1 In at 2.151, 1 In at 2.157", "bader_charge_e": -1.56}, {"element": "N", "height_ang": -2.15, "neighbours_ang": "2 In at 2.133, 2 In at 2.154", "bader_charge_e": -1.56}, {"element": "In", "height_ang": -2.12, "neighbours_ang": "2 N at 2.129, 1 N at 2.152, 1 N at 2.157", "bader_charge_e": 1.57}, {"element": "In", "height_ang": -1.08, "neighbours_ang": "2 N at 2.133, 1 N at 2.153, 1 N at 2.199", "bader_charge_e": 1.56}, {"element": "N", "height_ang": -1.07, "neighbours_ang": "2 In at 2.129, 1 In at 2.153, 1 In at 2.199", "bader_charge_e": -1.57}]}, "perfect_crystal_r2SCAN": {"space_group": "P6_3mc (186)", "unstrained_cell_to_which_the_indices_refer": {"a_ang": 3.548, "b_ang": 3.548, "c_ang": 5.722, "alpha": 90.0, "beta": 90.0, "gamma": 120.0}, "bulk_modulus_at_fixed_shape_and_sites_GPa": 140, "unstrained_gap_eV": 0.08, "stress_xx_yy_zz_GPa_tension_positive": [-4.5, -4.7, 0.0], "atoms": [{"element": "N", "neighbours_ang": "3 In at 2.148, 1 In at 2.154", "bader_charge_e": -1.56}, {"element": "In", "neighbours_ang": "3 N at 2.148, 1 N at 2.154", "bader_charge_e": 1.56}]}, "structure_r2SCAN": {"space_group": "Pbam (55)", "cell_ang": [[3.477, 0.0, 0.0], [0.0, 5.608, 0.0], [0.0, 0.0, 62.717]], "atoms_ang": ["In 0.000 0.019 0.967", "N 0.000 3.473 0.956", "In 1.739 2.823 2.035", "N 1.739 0.669 2.045", "In 1.739 0.019 4.096", "N 1.739 3.473 4.085", "In 0.000 2.823 5.163", "N 0.000 0.669 5.174", "In 0.000 0.019 7.225", "N 0.000 3.473 7.214", "In 1.739 2.822 8.292", "N 1.739 0.669 8.304", "In 1.739 0.020 10.356", "N 1.739 3.474 10.343", "In 0.000 2.819 11.416", "N 0.000 0.668 11.433", "In 0.000 0.024 13.491", "N 0.000 3.480 13.466", "In 1.739 2.852 14.530", "N 1.739 0.653 14.547", "N 1.739 2.838 16.683", "In 1.739 0.639 16.700", "N 0.000 0.011 17.764", "In 0.000 3.467 17.739", "N 0.000 2.823 19.797", "In 0.000 0.672 19.815", "N 1.739 0.017 20.888", "In 1.739 3.471 20.875", "N 1.739 2.822 22.927", "In 1.739 0.669 22.939", "N 0.000 0.018 24.016", "In 0.000 3.472 24.005", "N 0.000 2.822 26.056", "In 0.000 0.668 26.067", "N 1.739 0.018 27.145", "In 1.739 3.472 27.135", "N 1.739 2.822 29.185", "In 1.739 0.668 29.196", "N 0.000 0.018 30.274", "In 0.000 3.472 30.264", "N 0.000 2.822 32.314", "In 0.000 0.668 32.325", "N 1.739 0.018 33.404", "In 1.739 3.472 33.393", "N 1.739 2.822 35.443", "In 1.739 0.668 35.454", "N 0.000 0.018 36.533", "In 0.000 3.472 36.522", "N 0.000 2.822 38.572", "In 0.000 0.668 38.583", "N 1.739 0.018 39.662", "In 1.739 3.473 39.650", "N 1.739 2.821 41.701", "In 1.739 0.667 41.714", "N 0.000 0.019 42.791", "In 0.000 3.476 42.774", "N 0.000 2.815 44.825", "In 0.000 0.663 44.849", "N 1.739 0.034 45.905", "In 1.739 3.443 45.889", "In 1.739 0.048 48.058", "N 1.739 3.457 48.042", "In 0.000 2.828 49.098", "N 0.000 0.676 49.122", "In 0.000 0.016 51.173", "N 0.000 3.472 51.156", "In 1.739 2.824 52.233", "N 1.739 0.670 52.246", "In 1.739 0.019 54.297", "N 1.739 3.473 54.285", "In 0.000 2.823 55.363", "N 0.000 0.670 55.375", "In 0.000 0.019 57.425", "N 0.000 3.473 57.414", "In 1.739 2.823 58.493", "N 1.739 0.669 58.504", "In 1.739 0.019 60.554", "N 1.739 3.473 60.543", "In 0.000 2.823 61.622", "N 0.000 0.669 61.633"]}, "run_times": ["r²SCAN relaxation of the perfect crystal, in the DFT code (4 atoms): 14 s on 8 vCPUs (AMD EPYC).", "a search of a boundary's structures on the learned potential PET-MAD (80 atoms): 66 s on 16 vCPUs (AMD EPYC).", "r²SCAN relaxation of a fault, with single points of it and of the perfect crystal, in the DFT code, in which at least one calculation stopped for want of memory (80 atoms): 1,197 s on 16 vCPUs (AMD EPYC).", "r²SCAN relaxation of a fault under its strain or carriers, with single points of it and of the perfect crystal, in the DFT code, in which at least one calculation stopped for want of memory (80 atoms): 1,815 s on 16 vCPUs (Intel Xeon).", "HSE06 single points on r²SCAN's structures, in the DFT code (80 atoms): 3,153 s on 32 vCPUs (Intel Xeon).", "PBEsol search for the perfect crystal's volume, in the DFT code (4 atoms): 5 s on 8 vCPUs (AMD EPYC).", "PBEsol single points on r²SCAN's structures, in the DFT code (80 atoms): 116 s on 32 vCPUs (Intel Xeon).", "PBEsol single points on r²SCAN's structures, in the DFT code (80 atoms): 291 s on 16 vCPUs (AMD EPYC).", "LDA search for the perfect crystal's volume, in the DFT code (4 atoms): 6 s on 8 vCPUs (AMD EPYC).", "LDA single points on r²SCAN's structures, in the DFT code, 2 runs (80 atoms): 198 to 252 s each on 16 vCPUs (Intel Xeon).", "TASK single points on r²SCAN's structures, in the DFT code, 2 runs (80 atoms): 178 to 812 s each on 16 vCPUs (AMD EPYC, Intel Xeon)."]}